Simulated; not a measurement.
{"material": "Al(001) on ZrO₂(100) (polar orthorhombic hafnia structure)", "family": "metal films on ceramics with which they would react", "design": {"metal": "Al(001)", "substrate": "o-ZrO2(100)"}, "interface": "Al(001) on ZrO₂(100) (polar orthorhombic hafnia structure)", "metal_structure": "fcc", "model": "A clean film on a clean face, at 0 K. It is strained to a common cell with at least six of its atoms to a layer, and never to a smaller one or a multiple of that, even where the two lattices match, so it usually meets the face at many different sites. The work of adhesion is the work to part them, or twice the metal's surface energy if that is less. The contact angle follows from it by the Young–Dupré equation.", "method": "r²SCAN+rVV10 with PAW at 450 eV, in the DFT code. The learned potential PET-MAD searched for the face's reconstruction and the film's placing, and DFT relaxed the lowest that it found, with the ceramic's lower half held and the film's outer layers rigid. There is no dipole correction. Each material's crystal and surface energy, and an insulator's band edges, were calculated once beforehand, and aren't among this design's timed runs.", "check_against_measurements": {"summary": "This method failed its check. On 45 pairs that would react, changes in the work of adhesion were 1.3 J/m² from those of liquid drops, mostly read at second hand, where 0.45 was allowed and predicting none gives 0.94. Under half of the large changes had the right sign. The drops' works were divided by 0.78, for temperature. A real drop lies on the products of its reaction, while this film lies on the unreacted crystal. The angle was not scored, and the height and any barrier are unchecked.", "properties": {}}, "work_of_adhesion_J_per_m2": 1.22, "work_to_part_J_per_m2": 1.22, "work_to_part_before_sides_relax_J_per_m2": 3.25, "work_to_part_by_PET_MAD_J_per_m2": 1.06, "given_back_as_sides_relax_J_per_m2": {"film": 0.2, "ceramic": 1.84}, "contact_angle_degrees": 89, "metal_surface_energy_J_per_m2": 1.2, "ceramic_surface_energy_mean_of_both_faces_J_per_m2": 1.82, "first_layer_above_highest_ceramic_atom_angstrom": 1.44, "first_layer_to_nearest_ceramic_atom": {"Al–O": {"least_angstrom": 1.77, "mean_angstrom": 2.32, "film_atoms": 13, "film_atoms_near_the_least": 8, "near_means_within_angstrom": 0.35}, "Al–Zr": {"least_angstrom": 2.88, "mean_angstrom": 3.15, "film_atoms": 13, "film_atoms_near_the_least": 7, "near_means_within_angstrom": 0.35}}, "in_the_top_angstrom_of_a_cell_of_the_bare_face": "2 O and 1 Zr", "area_angstrom2": 102.9, "film_principal_strains": [-0.0002, -0.0047], "angle_as_laid_between_film_shortest_in_plane_bond_and_face_shortest_repeat_degrees": 33.6, "k_mesh": [3, 3, 1], "electron_barrier_with_HSE06_edges_eV": 1.03, "ceramic_HSE06_gap_on_its_mesh_eV": 5.52, "barrier_range_over_the_middle_atoms_eV": 0.42, "barrier_definition": "The bulk's HSE06 conduction edge, lined up on the electrostatic potential at the slab's middle atoms, less the slab's r²SCAN+rVV10 Fermi level. The range is the span of those atoms' line-ups. That span is between single sites of a thin, relaxed slab, and isn't the mean's error. In 173 test designs the innermost atoms alone moved the mean by at most about 0.25 eV.", "bulk_HSE06_and_r2SCAN_edges_seconds_on_16_CPUs": 137, "crystals": ["ZrO₂ is indexed in Pca21, with a = 5.271 Å, b = 5.061 Å, c = 5.084 Å, as DFT relaxed it. It started from the Materials Project's entry mp-556605, which PET-MAD relaxed first."], "structure_relaxed_by_PET_MAD": {"cell_angstrom": [[10.123, 0.0, 0.0], [0.0, 10.169, 0.0], [0.0, 0.0, 28.746]], "elements": ["O", "O", "O", "O", "O", "O", "O", "O", "Zr", "Zr", "Zr", "Zr", "Zr", "Zr", "Zr", "Zr", "O", "O", "O", "O", "O", "O", "O", "O", "O", "O", "O", "O", "O", "O", "O", "O", "Zr", "Zr", "Zr", "Zr", "Zr", "Zr", "Zr", "Zr", "O", "O", "O", "O", "O", "O", "O", "O", "O", "O", "O", "O", "O", "O", "O", "O", "Zr", "Zr", "Zr", "Zr", "Zr", "Zr", "Zr", "Zr", "O", "O", "O", "O", "O", "O", "O", "O", "O", "O", "O", "O", "O", "O", "O", "O", "Zr", "Zr", "Zr", "Zr", "Zr", "Zr", "Zr", "Zr", "O", "O", "O", "O", "O", "O", "O", "O", "Al", "Al", "Al", "Al", "Al", "Al", "Al", "Al", "Al", "Al", "Al", "Al", "Al", "Al", "Al", "Al", "Al", "Al", "Al", "Al", "Al", "Al", "Al", "Al", "Al", "Al", "Al", "Al", "Al", "Al", "Al", "Al", "Al", "Al", "Al", "Al", "Al", "Al", "Al", "Al", "Al", "Al", "Al", "Al", "Al", "Al", "Al", "Al", "Al", "Al", "Al", "Al"], "positions_angstrom": [[5.091, 1.287, 5.5], [5.091, 6.371, 5.5], [0.03, 1.287, 5.5], [0.03, 6.371, 5.5], [2.5, 4.002, 5.714], [2.5, 9.087, 5.714], [7.562, 4.002, 5.714], [7.562, 9.087, 5.714], [1.214, 2.564, 6.45], [1.214, 7.648, 6.45], [6.276, 2.564, 6.45], [6.276, 7.648, 6.45], [3.838, 5.182, 6.616], [3.838, 0.098, 6.616], [8.9, 5.182, 6.616], [8.9, 0.098, 6.616], [2.753, 1.661, 7.29], [2.753, 6.746, 7.29], [7.814, 1.661, 7.29], [7.814, 6.746, 7.29], [0.113, 3.856, 7.591], [0.113, 8.94, 7.591], [5.174, 3.856, 7.591], [5.174, 8.94, 7.591], [0.116, 1.322, 8.09], [0.116, 6.406, 8.09], [5.177, 1.322, 8.09], [5.177, 6.406, 8.09], [2.794, 4.3, 8.458], [2.794, 9.384, 8.458], [7.855, 4.3, 8.458], [7.855, 9.384, 8.458], [3.843, 2.582, 9.055], [3.843, 7.666, 9.055], [8.905, 2.582, 9.055], [8.905, 7.666, 9.055], [1.164, 5.119, 9.337], [1.164, 0.035, 9.337], [6.225, 5.119, 9.337], [6.225, 0.035, 9.337], [2.177, 1.831, 9.902], [2.177, 6.916, 9.902], [7.238, 1.831, 9.902], [7.238, 6.916, 9.902], [4.868, 3.814, 10.425], [4.868, 8.898, 10.425], [9.93, 3.814, 10.425], [9.93, 8.898, 10.425], [4.868, 1.271, 10.615], [4.868, 6.356, 10.615], [9.93, 1.271, 10.615], [9.93, 6.356, 10.615], [2.197, 4.356, 11.187], [2.202, 9.431, 11.148], [7.247, 4.369, 11.167], [7.248, 9.385, 11.112], [1.129, 2.586, 11.642], [1.237, 7.597, 11.656], [6.147, 2.583, 11.657], [6.253, 7.594, 11.672], [3.877, 5.115, 12.029], [3.933, -0.068, 11.939], [8.924, 5.149, 11.986], [8.912, -0.01, 11.91], [2.624, 1.635, 12.789], [2.933, 6.904, 12.608], [7.645, 1.657, 12.748], [7.868, 6.822, 12.813], [0.085, 3.885, 13.024], [0.258, 8.973, 12.922], [5.054, 3.737, 13.036], [5.335, 8.9, 13.036], [0.029, 1.384, 13.209], [0.246, 6.431, 13.328], [5.103, 1.248, 13.149], [5.306, 6.354, 13.37], [2.77, 4.308, 13.899], [3.008, 9.342, 13.788], [7.81, 4.307, 13.769], [8.037, 9.441, 13.676], [3.869, 2.599, 14.354], [3.994, 7.637, 14.395], [8.804, 2.643, 14.268], [9.208, 7.881, 14.364], [1.122, 5.088, 14.712], [1.4, 0.227, 14.174], [6.797, 5.777, 14.723], [6.382, 0.225, 14.362], [2.375, 1.446, 15.468], [2.28, 6.839, 15.234], [8.022, 1.172, 15.495], [7.347, 7.649, 15.345], [5.439, 1.845, 15.499], [5.29, 9.19, 15.719], [0.12, 3.291, 15.562], [0.278, 9.321, 15.48], [16.725, 8.241, 16.924], [10.426, 8.952, 17.251], [8.163, 10.767, 17.22], [14.309, 9.578, 17.189], [12.295, 11.492, 17.277], [9.848, 13.13, 17.328], [7.344, 14.555, 17.243], [15.837, 12.316, 17.242], [13.595, 13.979, 17.256], [11.347, 15.316, 17.644], [9.156, 6.41, 16.945], [15.16, 16.121, 17.051], [12.736, 7.336, 17.018], [7.015, 6.374, 19.091], [10.878, 7.156, 19.278], [8.498, 8.65, 19.1], [14.838, 7.907, 19.198], [12.432, 9.443, 19.187], [10.152, 11.023, 19.095], [7.8, 12.604, 19.21], [16.334, 10.253, 19.097], [14.07, 11.829, 19.242], [11.744, 13.331, 19.305], [9.28, 14.966, 19.285], [15.592, 14.212, 19.236], [13.338, 15.804, 19.268], [16.756, 8.301, 21.252], [10.526, 9.083, 21.252], [8.19, 10.648, 21.252], [14.42, 9.866, 21.252], [12.084, 11.43, 21.252], [9.748, 12.994, 21.252], [7.412, 14.559, 21.252], [15.977, 12.212, 21.252], [13.641, 13.777, 21.252], [11.305, 15.341, 21.252], [8.969, 6.737, 21.252], [15.198, 16.123, 21.252], [12.862, 7.519, 21.252], [7.022, 6.346, 23.246], [10.916, 7.128, 23.246], [8.58, 8.692, 23.246], [14.809, 7.91, 23.246], [12.473, 9.474, 23.246], [10.137, 11.039, 23.246], [7.801, 12.603, 23.246], [16.366, 10.257, 23.246], [14.03, 11.821, 23.246], [11.694, 13.385, 23.246], [9.358, 14.95, 23.246], [15.588, 14.168, 23.246], [13.252, 15.732, 23.246]]}, "structure_relaxed_by_DFT": {"cell_angstrom": [[10.123, 0.0, 0.0], [0.0, 10.169, 0.0], [0.0, 0.0, 28.746]], "elements": ["O", "O", "O", "O", "O", "O", "O", "O", "Zr", "Zr", "Zr", "Zr", "Zr", "Zr", "Zr", "Zr", "O", "O", "O", "O", "O", "O", "O", "O", "O", "O", "O", "O", "O", "O", "O", "O", "Zr", "Zr", "Zr", "Zr", "Zr", "Zr", "Zr", "Zr", "O", "O", "O", "O", "O", "O", "O", "O", "O", "O", "O", "O", "O", "O", "O", "O", "Zr", "Zr", "Zr", "Zr", "Zr", "Zr", "Zr", "Zr", "O", "O", "O", "O", "O", "O", "O", "O", "O", "O", "O", "O", "O", "O", "O", "O", "Zr", "Zr", "Zr", "Zr", "Zr", "Zr", "Zr", "Zr", "O", "O", "O", "O", "O", "O", "O", "O", "Al", "Al", "Al", "Al", "Al", "Al", "Al", "Al", "Al", "Al", "Al", "Al", "Al", "Al", "Al", "Al", "Al", "Al", "Al", "Al", "Al", "Al", "Al", "Al", "Al", "Al", "Al", "Al", "Al", "Al", "Al", "Al", "Al", "Al", "Al", "Al", "Al", "Al", "Al", "Al", "Al", "Al", "Al", "Al", "Al", "Al", "Al", "Al", "Al", "Al", "Al", "Al"], "positions_angstrom": [[5.091, 1.287, 5.5], [5.091, 6.371, 5.5], [0.03, 1.287, 5.5], [0.03, 6.371, 5.5], [2.5, 4.002, 5.714], [2.5, 9.087, 5.714], [7.562, 4.002, 5.714], [7.562, 9.087, 5.714], [1.214, 2.564, 6.45], [1.214, 7.648, 6.45], [6.276, 2.564, 6.45], [6.276, 7.648, 6.45], [3.838, 5.182, 6.616], [3.838, 0.098, 6.616], [8.9, 5.182, 6.616], [8.9, 0.098, 6.616], [2.753, 1.661, 7.29], [2.753, 6.746, 7.29], [7.814, 1.661, 7.29], [7.814, 6.746, 7.29], [0.113, 3.856, 7.591], [0.113, 8.94, 7.591], [5.174, 3.856, 7.591], [5.174, 8.94, 7.591], [0.116, 1.322, 8.09], [0.116, 6.406, 8.09], [5.177, 1.322, 8.09], [5.177, 6.406, 8.09], [2.794, 4.3, 8.458], [2.794, 9.384, 8.458], [7.855, 4.3, 8.458], [7.855, 9.384, 8.458], [3.843, 2.582, 9.055], [3.843, 7.666, 9.055], [8.905, 2.582, 9.055], [8.905, 7.666, 9.055], [1.164, 5.119, 9.337], [1.164, 0.035, 9.337], [6.225, 5.119, 9.337], [6.225, 0.035, 9.337], [2.177, 1.831, 9.902], [2.177, 6.916, 9.902], [7.238, 1.831, 9.902], [7.238, 6.916, 9.902], [4.868, 3.814, 10.425], [4.868, 8.898, 10.425], [9.93, 3.814, 10.425], [9.93, 8.898, 10.425], [4.868, 1.271, 10.615], [4.868, 6.356, 10.615], [9.93, 1.271, 10.615], [9.93, 6.356, 10.615], [2.183, 4.366, 11.147], [2.199, 9.448, 11.106], [7.25, 4.373, 11.102], [7.247, 9.39, 11.072], [1.109, 2.601, 11.681], [1.219, 7.609, 11.681], [6.143, 2.61, 11.695], [6.239, 7.597, 11.704], [3.843, 5.139, 12.063], [3.917, -0.052, 11.955], [8.904, 5.156, 12.015], [8.896, -0.006, 11.948], [2.596, 1.618, 12.764], [2.936, 6.938, 12.583], [7.613, 1.613, 12.756], [7.857, 6.809, 12.771], [0.045, 3.893, 13.028], [0.262, 8.997, 12.911], [5.028, 3.766, 13.016], [5.336, 8.933, 13.016], [0.002, 1.398, 13.215], [0.301, 6.457, 13.288], [5.072, 1.282, 13.138], [5.298, 6.382, 13.358], [2.703, 4.277, 13.825], [3.005, 9.352, 13.764], [7.688, 4.198, 13.634], [8.005, 9.394, 13.646], [3.846, 2.634, 14.365], [3.993, 7.662, 14.413], [8.77, 2.662, 14.298], [9.203, 7.863, 14.386], [1.08, 5.097, 14.729], [1.392, 0.242, 14.181], [6.858, 5.741, 14.703], [6.372, 0.251, 14.343], [2.364, 1.458, 15.464], [2.322, 6.756, 15.228], [8.003, 1.127, 15.477], [7.344, 7.624, 15.368], [5.426, 1.814, 15.498], [5.349, 9.207, 15.726], [0.122, 3.242, 15.564], [0.256, 9.363, 15.468], [16.714, 8.231, 16.896], [10.421, 8.916, 17.196], [8.178, 10.766, 17.202], [14.269, 9.541, 17.105], [12.281, 11.453, 17.255], [9.843, 13.129, 17.307], [7.372, 14.531, 17.201], [15.83, 12.339, 17.212], [13.598, 13.951, 17.257], [11.359, 15.303, 17.605], [9.178, 6.422, 16.95], [15.193, 16.104, 17.056], [12.746, 7.336, 16.978], [7.019, 6.367, 19.037], [10.875, 7.149, 19.198], [8.495, 8.623, 19.016], [14.824, 7.909, 19.114], [12.445, 9.414, 19.129], [10.156, 10.983, 19.028], [7.785, 12.601, 19.138], [16.317, 10.244, 19.014], [14.067, 11.807, 19.157], [11.742, 13.311, 19.226], [9.284, 14.963, 19.215], [15.601, 14.217, 19.168], [13.34, 15.805, 19.187], [16.745, 8.287, 21.141], [10.516, 9.069, 21.141], [8.18, 10.633, 21.141], [14.409, 9.851, 21.141], [12.073, 11.416, 21.141], [9.737, 12.98, 21.141], [7.401, 14.544, 21.141], [15.966, 12.198, 21.141], [13.63, 13.762, 21.141], [11.294, 15.327, 21.141], [8.958, 6.722, 21.141], [15.188, 16.109, 21.141], [12.852, 7.505, 21.141], [7.012, 6.331, 23.135], [10.905, 7.113, 23.135], [8.569, 8.678, 23.135], [14.798, 7.896, 23.135], [12.462, 9.46, 23.135], [10.126, 11.024, 23.135], [7.79, 12.589, 23.135], [16.356, 10.242, 23.135], [14.02, 11.807, 23.135], [11.684, 13.371, 23.135], [9.348, 14.935, 23.135], [15.577, 14.153, 23.135], [13.241, 15.718, 23.135]]}, "notes_on_the_results": {"warnings": ["Relaxed from where they part, the two sides would give 1.28 J/m². The work to part is less, since a side lies lower when it's relaxed as it was first made.", "By PET-MAD's energies of known phases, these two would react, by 0.25 eV an atom. This is their contact before any new phase has grown."]}, "run_times": ["search of a film's placings with PET-MAD (148 atoms): 196 s on 16 vCPUs (AMD EPYC).", "r²SCAN+rVV10 relaxation of a slab, 6 runs (52 to 148 atoms): 49 to 1,577 s each on 16 vCPUs (AMD EPYC, Intel Xeon).", "r²SCAN+rVV10 levels of a slab (148 atoms): 107 s on 16 vCPUs (Intel Xeon)."]}